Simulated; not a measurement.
{"material": "amorphous SiO₂/largely crystalline HfO₂ with an oxide layer of 75% Sc and 25% Mo", "family": "dipole layers between amorphous silica and largely crystalline hafnia", "design": {"dopant": "Sc", "codopant": "Mo", "share": 25}, "added_cations_1e14_per_cm2": {"Mo": 1.81, "Sc": 5.44}, "method": "Learned potentials made this structure. NEP89 quenched the two films, and PET-MAD relaxed them, and then, with every mass set to 25 u, melted the middle of the stack at 5000 K, held it at 3200 K for 4.5 ps, cooled it to 1400 K in 9 ps and then to 100 K, and relaxed it. r²SCAN at 500 eV (PAW, Γ point, dipole correction) then relaxed it for up to 12 steps, towards 0.12 eV/Å. Atoms tagged 0 stayed where the potentials put them, and those tagged 2 moved as one body. The undoped stacks' and crystalline oxides' values were calculated beforehand in the DFT code, with the same PAW files. A threshold shift is the vacuum step of a blank, which is the same stack with a layer of HfO₂, less this stack's.", "check_against_measurements": "This method missed its check: for six elements, differences between mean shifts were 0.32 V off, where 0.25 was allowed and predicting no change gives 0.44. That supports a large change's direction, and not its size. The other quantities are unchecked. No measured shift was compared for Mo. Measured with Sc alone, in other stacks: −0.05 V for a whole film of its oxide, with fixed charge taken out (Adachi et al., ECS Transactions 11(4), 157, 2007).", "limits": "There is no silicon channel, gate metal or fixed charge, and the layer was put at the interface by hand. The potentials have no explicit long-range electrostatics. PET-MAD's energies favour large dipoles more than r²SCAN's do, so it probably exaggerates differences between layers. The slab's free faces can set its gap. The melt's height is fixed by an assumed volume for each oxide, which the added thickness mostly repeats.", "note": "This is one small glass. Its step scatters from glass to glass by 0.6 to 1.2 V, depending on the layer, so only the mean of many is a prediction. A state's shares are as the DFT code divides it among the atoms, and another division would give other shares.", "zero_of_the_shifts": "The blank only adds HfO₂ to HfO₂, which should shift nothing, yet its vacuum step lies 0.26 ± 0.05 V from that of the stack with no layer, for an unknown cause. So the zero of these shifts is unsure by about that much, and those from the blank were mostly more negative than the measured ones. This layer's mean shift is negative from the blank and positive from the stack with no layer, so the calculation doesn't show which way it moves a threshold.", "threshold_shift_of_all_cells_V": {"mean": -0.052, "standard_error": 0.078, "cells": 125, "mean_from_the_stack_with_no_layer": 0.204}, "r2SCAN": {"vacuum_step_hafnia_less_silica_eV": -1.398, "slab_gap_eV": 2.449, "highest_filled_state_shares": {"Si": 0.03, "O": 0.95, "Hf": 0.0, "Sc": 0.03, "Mo": 0.0}, "lowest_empty_state_shares": {"Si": 0.0, "O": 0.38, "Hf": 0.03, "Sc": 0.04, "Mo": 0.55}, "threshold_shift_V": 0.238, "largest_force_left_eV_per_angstrom": 0.096, "dopants": {"Mo": {"effective_coordination_number": 3.93, "oxygen_bond_angstrom": 1.793, "share_of_its_oxygens_on_Si": 0.0, "share_of_its_oxygens_on_Hf": 0.56}, "Sc": {"effective_coordination_number": 4.89, "oxygen_bond_angstrom": 2.086, "share_of_its_oxygens_on_Si": 0.54, "share_of_its_oxygens_on_Hf": 0.54}}, "Si_O_Si_bridges": 40, "oxygens_on_one_Si": 16, "O_O_bonds": 0}, "structure_from_the_learned_potentials": {"cell_angstrom": [10.5, 10.5, 30.0], "elements": "Si Si O O Si O Si O Si Si O O O O O O Si O O Si O O Si O O O O O Si O O O O Si O O Si Si O O Si O Si Si O O Si Si O O O O O O Si O O O O O O O Si O O Si O Si Si O O Si O O O O O O Hf O Hf O O O Hf O O O O O O O Hf O O Hf O O O Hf O Hf Hf Hf Hf O Hf O Hf Hf O Hf O O O O O Hf O O Hf Hf O O Hf Hf O O O O O O O O O Hf Hf O O O Hf O Hf Hf Sc O O O O O O O Mo Sc O O O O Sc O O O Mo O Sc Sc Sc", "tags": "01010000111000011101111001001111111001100001110001010110001110011110111022211112211121111122122211112122122121122121211221212111121112221121111211111111111111111111111", "positions_angstrom": [[4.026, 0.804, 6.439], [9.242, 2.14, 15.591], [7.85, 9.579, 5.593], [6.392, 7.743, 10.115], [6.425, 9.243, 6.351], [7.815, 1.216, 8.807], [9.622, 6.257, 6.268], [5.628, 2.714, 9.086], [3.468, 8.481, 12.325], [2.629, 2.044, 11.417], [3.419, 6.596, 16.437], [0.784, 2.546, 5.748], [5.471, 4.987, 5.799], [0.204, 5.222, 5.568], [9.85, 6.064, 7.887], [4.282, 6.807, 8.992], [6.862, 1.984, 9.911], [1.277, 10.186, 9.86], [6.724, 6.075, 7.86], [5.891, 6.551, 9.196], [10.329, 4.407, 9.987], [2.566, 1.852, 9.786], [0.113, 3.38, 11.202], [9.876, 7.841, 5.921], [8.093, 5.905, 5.759], [4.117, 9.797, 11.591], [2.8, 4.302, 5.687], [1.184, 4.244, 7.761], [7.035, 5.866, 14.795], [6.139, 0.757, 10.703], [1.648, 6.225, 9.431], [1.675, 3.343, 11.837], [4.805, 4.076, 14.684], [4.828, 4.099, 9.37], [6.006, 5.108, 9.997], [3.598, 0.368, 7.972], [8.024, 10.09, 8.716], [3.159, 6.223, 10.055], [4.536, 8.226, 13.554], [4.524, 2.376, 6.283], [1.084, 0.961, 6.051], [5.212, 10.276, 5.967], [9.383, 9.387, 6.163], [7.791, 8.032, 10.931], [9.809, 3.976, 12.479], [4.124, 1.918, 11.973], [1.238, 4.073, 6.149], [2.177, 0.593, 8.761], [4.113, 4.438, 7.94], [6.005, 0.416, 13.265], [6.049, 7.687, 5.952], [3.331, 7.156, 11.371], [2.629, 0.649, 5.57], [8.394, 9.313, 10.077], [5.479, 8.501, 14.816], [6.734, 9.429, 7.953], [9.28, 9.691, 7.768], [1.032, 0.646, 7.639], [7.616, 3.034, 10.843], [3.59, 4.629, 10.342], [10.004, 10.231, 12.173], [10.432, 10.447, 5.47], [4.257, 4.004, 6.382], [7.54, 8.612, 12.397], [6.973, 5.267, 13.342], [0.455, 0.421, 11.08], [10.328, 1.871, 10.643], [0.467, 5.274, 8.781], [5.117, 0.557, 11.955], [8.519, 6.592, 10.956], [1.71, 0.85, 12.109], [6.55, 6.152, 6.266], [5.418, 9.755, 23.718], [7.883, 8.336, 22.376], [2.868, 9.879, 23.832], [7.841, 9.781, 17.408], [4.704, 1.645, 16.025], [1.982, 9.756, 20.259], [0.876, 10.054, 13.855], [10.391, 9.906, 23.875], [9.719, 1.332, 23.522], [9.435, 1.686, 17.11], [0.089, 4.781, 21.65], [6.989, 4.975, 16.19], [9.486, 4.67, 23.389], [6.323, 4.879, 18.794], [2.492, 1.115, 17.508], [1.282, 5.377, 17.594], [9.17, 8.978, 19.434], [0.237, 1.151, 21.886], [2.979, 6.536, 23.759], [7.908, 4.484, 22.205], [8.838, 0.699, 18.71], [0.483, 2.995, 23.668], [8.352, 6.362, 23.85], [6.639, 9.94, 22.149], [1.122, 5.83, 14.935], [3.898, 2.524, 19.639], [5.208, 5.193, 21.672], [5.444, 6.184, 17.43], [5.447, 1.28, 21.913], [3.756, 8.357, 19.655], [4.122, 8.218, 23.27], [1.812, 2.991, 22.143], [5.586, 1.298, 19.711], [2.635, 8.245, 21.856], [1.524, 9.942, 22.225], [10.419, 1.818, 14.48], [4.174, 1.032, 23.523], [7.384, 8.194, 19.219], [1.272, 6.667, 20.076], [9.545, 8.011, 23.427], [0.292, 6.422, 23.731], [5.188, 8.391, 21.446], [2.713, 4.783, 21.915], [6.209, 3.147, 20.591], [5.7, 1.722, 24.53], [8.989, 5.56, 16.803], [6.934, 10.186, 20.132], [8.57, 2.942, 24.231], [6.848, 6.31, 22.332], [7.848, 4.16, 20.044], [7.958, 0.852, 22.801], [0.302, 0.347, 18.926], [4.242, 4.919, 23.424], [4.649, 4.401, 19.818], [5.426, 8.038, 18.47], [2.267, 3.32, 15.3], [1.446, 3.069, 20.029], [3.399, 2.996, 23.593], [8.652, 2.401, 19.838], [6.632, 1.459, 18.066], [7.516, 6.54, 20.436], [5.471, 6.748, 23.706], [2.652, 1.127, 22.001], [1.606, 6.446, 22.161], [2.901, 10.001, 16.465], [10.217, 7.276, 17.006], [5.931, 4.275, 24.21], [3.981, 6.222, 19.274], [2.21, 1.143, 19.382], [8.475, 6.635, 15.064], [0.72, 4.881, 19.419], [6.76, 2.789, 23.291], [0.571, 3.715, 14.219], [9.325, 4.908, 18.755], [6.968, 9.185, 14.929], [4.167, 10.392, 19.36], [4.279, 4.286, 17.415], [9.599, 9.581, 14.698], [7.847, 1.479, 15.067], [2.321, 0.374, 14.86], [3.961, 3.27, 15.893], [8.683, 8.512, 16.045], [0.173, 8.24, 21.863], [5.82, 6.937, 15.334], [4.769, 9.394, 15.985], [1.587, 8.531, 15.622], [7.974, 10.213, 13.362], [1.986, 8.732, 12.888], [9.505, 3.842, 15.634], [2.389, 8.53, 18.066], [1.663, 6.785, 16.29], [7.609, 6.987, 17.6], [7.926, 4.842, 11.659], [6.486, 0.54, 16.255], [0.58, 8.71, 19.228]]}, "structure_after_r2SCAN": {"cell_angstrom": [10.5, 10.5, 30.0], "elements": "Si Si O O Si O Si O Si Si O O O O O O Si O O Si O O Si O O O O O Si O O O O Si O O Si Si O O Si O Si Si O O Si Si O O O O O O Si O O O O O O O Si O O Si O Si Si O O Si O O O O O O Hf O Hf O O O Hf O O O O O O O Hf O O Hf O O O Hf O Hf Hf Hf Hf O Hf O Hf Hf O Hf O O O O O Hf O O Hf Hf O O Hf Hf O O O O O O O O O Hf Hf O O O Hf O Hf Hf Sc O O O O O O O Mo Sc O O O O Sc O O O Mo O Sc Sc Sc", "tags": "01010000111000011101111001001111111001100001110001010110001110011110111022211112211121111122122211112122122121122121211221212111121112221121111211111111111111111111111", "positions_angstrom": [[4.026, 0.804, 6.439], [9.255, 1.784, 15.512], [7.85, 9.579, 5.593], [6.377, 7.722, 10.077], [6.425, 9.243, 6.351], [7.815, 1.216, 8.807], [9.622, 6.257, 6.268], [5.628, 2.714, 9.086], [3.453, 8.356, 12.304], [2.626, 1.952, 11.439], [3.362, 5.948, 16.369], [0.784, 2.546, 5.748], [5.471, 4.987, 5.799], [0.204, 5.222, 5.568], [9.85, 6.064, 7.887], [4.262, 6.769, 8.972], [6.824, 1.934, 9.898], [1.312, 10.13, 9.828], [6.724, 6.075, 7.86], [5.87, 6.525, 9.179], [10.339, 4.364, 9.971], [2.579, 1.82, 9.806], [0.116, 3.295, 11.144], [9.876, 7.841, 5.921], [8.093, 5.905, 5.759], [4.126, 9.67, 11.601], [2.8, 4.302, 5.687], [1.184, 4.244, 7.761], [7.055, 5.49, 14.714], [6.077, 0.703, 10.653], [1.635, 6.212, 9.439], [1.656, 3.244, 11.846], [4.751, 3.892, 14.646], [4.816, 4.078, 9.364], [5.988, 5.09, 9.992], [3.598, 0.368, 7.972], [8.024, 10.09, 8.716], [3.152, 6.162, 10.031], [4.484, 7.997, 13.539], [4.524, 2.376, 6.283], [1.084, 0.961, 6.051], [5.212, 10.276, 5.967], [9.383, 9.387, 6.163], [7.808, 7.943, 10.844], [9.776, 3.815, 12.423], [4.102, 1.782, 12.031], [1.238, 4.073, 6.149], [2.177, 0.593, 8.761], [4.113, 4.438, 7.94], [6.052, 0.251, 13.203], [6.049, 7.687, 5.952], [3.359, 7.041, 11.359], [2.629, 0.649, 5.57], [8.375, 9.293, 10.068], [5.488, 8.129, 14.768], [6.734, 9.429, 7.953], [9.28, 9.691, 7.768], [1.032, 0.646, 7.639], [7.604, 2.946, 10.836], [3.567, 4.569, 10.326], [9.964, 10.14, 12.075], [10.432, 10.447, 5.47], [4.257, 4.004, 6.382], [7.565, 8.401, 12.348], [6.958, 5.034, 13.215], [0.444, 0.341, 11.022], [10.35, 1.797, 10.566], [0.467, 5.274, 8.781], [5.114, 0.436, 11.938], [8.543, 6.511, 10.788], [1.677, 0.763, 12.093], [6.55, 6.152, 6.266], [5.175, 9.011, 23.566], [7.641, 7.592, 22.223], [2.626, 9.135, 23.679], [7.875, 9.426, 17.149], [4.75, 1.311, 15.71], [1.707, 9.021, 20.1], [0.82, 9.925, 13.768], [10.148, 9.162, 23.722], [9.477, 0.588, 23.369], [9.404, 1.362, 17.047], [-0.156, 4.032, 21.483], [6.966, 4.539, 16.059], [9.244, 3.926, 23.236], [6.183, 4.291, 18.67], [2.541, 0.551, 17.416], [0.87, 4.821, 17.395], [8.979, 8.443, 19.343], [-0.011, 0.404, 21.728], [2.737, 5.792, 23.606], [7.665, 3.74, 22.052], [8.824, 0.139, 18.509], [0.241, 2.251, 23.515], [8.11, 5.618, 23.697], [6.397, 9.196, 21.996], [1.002, 5.388, 14.85], [3.708, 1.826, 19.551], [5.004, 4.404, 21.53], [5.429, 5.533, 17.238], [5.205, 0.536, 21.76], [3.556, 7.582, 19.564], [3.88, 7.474, 23.117], [1.57, 2.247, 21.99], [5.388, 0.569, 19.561], [2.393, 7.501, 21.703], [1.282, 9.198, 22.072], [10.441, 1.451, 14.405], [3.932, 0.288, 23.37], [7.256, 7.483, 19.2], [0.999, 5.935, 19.919], [9.302, 7.267, 23.274], [0.05, 5.678, 23.578], [4.965, 7.616, 21.313], [2.47, 4.04, 21.762], [6.051, 2.419, 20.374], [5.458, 0.978, 24.378], [9.124, 5.154, 16.744], [6.636, 9.431, 19.996], [8.328, 2.198, 24.078], [6.606, 5.566, 22.179], [7.683, 3.464, 19.899], [7.716, 0.108, 22.648], [0.251, -0.399, 18.501], [4.0, 4.175, 23.271], [4.479, 3.697, 19.622], [5.302, 7.25, 18.411], [2.247, 2.865, 15.067], [1.229, 2.317, 19.869], [3.156, 2.252, 23.44], [8.572, 1.736, 19.744], [6.45, 0.883, 17.955], [7.405, 5.812, 20.336], [5.229, 6.004, 23.553], [2.41, 0.383, 21.848], [1.364, 5.702, 22.008], [2.876, 9.409, 16.428], [10.226, 6.976, 16.98], [5.688, 3.531, 24.057], [3.677, 5.517, 19.323], [2.07, 0.429, 19.255], [8.504, 6.22, 15.012], [0.516, 4.154, 19.262], [6.517, 2.045, 23.138], [0.543, 3.424, 14.088], [9.125, 4.254, 18.605], [6.949, 8.849, 14.798], [3.948, 9.658, 19.224], [4.171, 3.693, 17.347], [9.628, 9.252, 14.592], [7.886, 1.11, 14.959], [2.346, -0.12, 14.879], [3.918, 2.867, 15.699], [8.69, 8.125, 15.88], [-0.057, 7.47, 21.743], [5.838, 6.567, 15.247], [4.795, 8.975, 15.99], [1.627, 7.952, 15.471], [7.981, 10.011, 13.282], [1.945, 8.617, 12.779], [9.481, 3.46, 15.497], [2.276, 7.805, 17.899], [1.635, 6.308, 16.216], [7.646, 6.49, 17.532], [7.945, 4.76, 11.542], [6.462, 0.15, 16.081], [0.354, 8.019, 18.939]]}, "run_times": ["melt and quench of 2 cells with the learned potential PET-MAD, 64 runs (167 atoms): 2,486 to 5,265 s each on 4 vCPUs (AMD EPYC, Intel Xeon).", "r²SCAN relaxation, 127 runs (167 atoms): 100 to 968 s each on 16 vCPUs (AMD EPYC, Intel Xeon).", "HSE06 single point, 4 runs (167 atoms): 435 to 449 s each on 16 vCPUs (AMD EPYC)."]}